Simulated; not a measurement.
{"formula": "Sn5As4S", "space_group": "I4/mmm", "property": "orbital make-up of the electronic states", "method": {"name": "r²SCAN, with Löwdin's projections of the states", "program": "our DFT code", "known_error": "In our tests on 61 crystals, our DFT code and VASP agreed within 0.05 eV on a centre and 1 point on a share nine times in ten, but another choice of orbitals often changes a share by 10 to 60% of itself, and typically moves a centre by 0.1 eV, or by 0.3 for an early metal's d and 0.7 for a metal's p."}, "notes": ["Our DFT code projects the states on free atoms' orbitals, made orthogonal by Löwdin's method, and our own script averages over energy, so counts and shares are approximate.", "A shell's centre is the mean energy of the middle 80% of its filled states, over all its element's atoms, and its marks are the means around their 10% and 90% points. Its count includes its share of the bonds, so a formally empty shell has one too.", "Energies are from the Fermi level, and states are counted down to −17 eV. A shell may have gaps between its marks, so its centre is a mean and needn't be a level. Weight in a distant band can pull a mark far out, and the centre too.", "Densities of states are of both spins, and are converged to about 5%, except beside narrow peaks and in dips. Those at the Fermi level are averaged over about 0.1 eV, so beside a steep edge they take in its tail.", "The rest of the states lies in shells that aren't named, such as most elements' outer s, or in no orbital, as between the atoms.", "These states are calculated without spin–orbit coupling, which would split Sn 5p."], "values": {"filled_shells": {"Sn 5s": {"electrons_per_atom": 1.6, "centre_eV": -6.65, "lower_mark_eV": -10.7, "upper_mark_eV": -1.4}, "Sn 5p": {"electrons_per_atom": 2.0, "centre_eV": null, "lower_mark_eV": null, "upper_mark_eV": -1.0}, "As 4s": {"electrons_per_atom": 1.7, "centre_eV": -10.89, "lower_mark_eV": -12.5, "upper_mark_eV": -5.2}, "As 4p": {"electrons_per_atom": 3.6, "centre_eV": -3.31, "lower_mark_eV": -7.5, "upper_mark_eV": -1.0}, "S 3p": {"electrons_per_atom": 4.6, "centre_eV": -3.76, "lower_mark_eV": -7.0, "upper_mark_eV": -1.6}}, "states_at_the_fermi_level_per_eV_per_atom": 0.39, "mean_states_per_eV_per_atom_in_ranges_from_the_fermi_level": {"−1.5 to 0 eV": 0.38, "−0.3 to 0 eV": 0.34, "0 to 0.3 eV": 0.4, "0 to 1.5 eV": 0.3}, "shares_at_the_fermi_level_percent": {"As 4p": 39, "Sn 5p": 28, "Sn 5s": 21, "S 3p": 5, "As 4s": 3, "the rest": 3}, "states_at_the_fermi_level_per_eV_per_atom_of_its_element": {"Sn 5s": 0.17, "Sn 5p": 0.22, "As 4s": 0.029, "As 4p": 0.38, "S 3p": 0.18}}, "structure": {"cell": {"a": 4.062, "c": 28.93}, "sites": [["Sn", "2a", 0, 0, 0], ["Sn", "4e", 0, 0, 0.1998], ["Sn", "4e", 0, 0, 0.3989], ["As", "4e", 0, 0, 0.0996], ["As", "4e", 0, 0, 0.2999], ["S", "2b", 0, 0, 0.5]], "relaxed_in": "r²SCAN", "starting_structure": "a calculated one from the Alexandria database"}, "ground_state": {"method": "r²SCAN", "program": "our DFT code", "energy_above_hull_meV_per_atom": 52, "magnetic_order": "none"}, "notes_on_the_results": {"notes": ["Part of Sn 5p lies far down, among the s bands, which pull its lower mark down to −11.9 eV, and can pull its centre too, which comes out at −4.43 eV, so neither is given as a value.", "Within 1.5 eV of the Fermi level the density of states, per eV and atom and averaged over about 0.1 eV, is highest (0.55) at the lower end of that range. Within 1.5 eV of the Fermi level it is lowest (0.15) at +1.30 eV."]}, "run_times": {"this_property": ["Our DFT code, r²SCAN single point with density of states (10 atoms, 9×9×9 k-mesh, 16×16×16 k-mesh for the density of states): 36 s on 16 vCPUs (AMD EPYC)."]}}